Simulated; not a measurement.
{"formula": "Fe2Ni", "space_group": "Pnma", "property": "magnetic ground state among collinear orders", "method": {"name": "r²SCAN", "program": "dft", "known_error": "On metals of V to Ni other than oxides and halides in our tests, it told rightly whether a magnet has a net moment or is an antiferromagnet in 82 of 96, made strong magnets' net moments 14% too large on average, and gave moments to 13 of 22 that have no magnetic order. Its competing phases and elements may have used any of our builds. Put on one zero, their energies agreed within 0.13 meV per atom in nine of ten, but about one magnetic run in fifty ended in another state."}, "notes": ["The moments are spins alone, and a site's is that within a sphere whose radius is about 0.4 of its atom's shortest bond.", "A label such as Fe1 counts that element's sites, in the structure's order.", "Moments that are too large can reverse the polarisation's sign, as they do in iron.", "r²SCAN puts the magnetic metals Cr, Fe and Co too low in energy beside many of their compounds, so one that has been made can seem unstable, most of all where that element is among its competing phases.", "In our tests r²SCAN made most magnetic metals' net moments too large, a few by over half. A weak moment can be several times too large, and even a large one may not be real."], "caution": "Some of these results are doubtful; see the notes after them.", "values": {"magnetic_order": "ferromagnetic", "kind_of_order_is_decided_in_this_method": true, "net_moment_μB_per_formula_unit": 6.32, "magnetisation_T": 2.14, "site_moments_μB": {"Fe1": 2.89, "Fe2": 2.95, "Ni": 0.79}, "spin_polarisation_at_fermi_level_percent": -57, "list_of_orders": [{"order": "parallel spins", "energy_meV_per_magnetic_atom": 0}, {"order": "spins opposed in 1/4 of the Fe1–Fe1 pairs at 2.47 Å, 1/4 of the Fe1–Fe2 pairs at 2.49 Å, 1/4 at 2.57 Å and half of the Fe1–Fe1 pairs at 3.73 Å", "energy_meV_per_magnetic_atom": 143}, {"order": "spins opposed in all of the Fe1–Fe1 pairs at 2.47 Å, none of the Fe1–Fe2 pairs at 2.49 Å, none at 2.57 Å and none of the Fe1–Fe1 pairs at 3.73 Å", "energy_meV_per_magnetic_atom": 153}]}, "structure": {"cell": {"a": 5.196, "b": 3.415, "c": 7.76}, "sites": [["Fe", "4c", 0.1266, 0.25, 0.0778], ["Fe", "4c", 0.1247, 0.25, 0.7407], ["Ni", "4c", 0.1217, 0.25, 0.414]], "relaxed_in": "r²SCAN", "starting_structure": "a calculated one from the Alexandria database"}, "ground_state": {"method": "r²SCAN", "program": "dft", "energy_above_hull_meV_per_atom": 53}, "notes_on_the_results": {"notes": ["By their coarse meshes of k-points, the list's energies can be several meV off.", "The polarisation is averaged over about 0.1 eV, and is negative since it favours the minority spin.", "Another structure of this formula, one from Alexandria in space group Cmcm, lies 16 meV per atom below the crystal.", "This is the lowest state found from 19 collinear starts. The list's distances and energies, per Fe or Ni atom, are from rougher runs with fewer k-points, on the structure relaxed from parallel spins. One opposed order ends in a cell of another shape, which differs from this one by a strain of up to 14%, and lies 120 meV per Fe or Ni atom above this state. That isn't a coupling of the spins. An order that turns over less often, as with two layers up and two down, or unevenly, as with one spin in four, lies closer to parallel spins, at +143 meV per Fe or Ni atom in the rougher runs, but isn't counted as the best other state. The list leaves out further states, from +153 up."]}}